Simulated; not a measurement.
{"formula": "Ti5Ni4In", "space_group": "P4/m", "property": "relaxed structure and formation energy", "method": {"name": "r²SCAN", "program": "dft", "known_error": "On alloys and other crystals with few anions or none in our tests, it missed measured formation enthalpies by 0.05 eV per atom and volumes by 1.5% on average. Its competing phases and elements may have used any of our builds. Put on one zero, their energies agreed within 0.13 meV per atom in nine of ten, but about one magnetic run in fifty ended in another state."}, "notes": ["A learned potential took the relaxation's first steps, and DFT finished it. No distortion of lower symmetry was looked for, except any that an order of spins or orbitals brings, so the crystal may be unstable against one.", "The hull is built from a list of measured and predicted phases of these elements, in the same method. Most of those were relaxed by a learned potential and then loosely by DFT, which in a few left the potential's cell as it was.", "In our tests the cohesive energies of 22 transition metals missed by 0.4 eV per atom on average, and a compound carries its elements' errors in proportion.", "The states at the Fermi level are averaged over about 0.1 eV.", "A label such as Ti1 counts that element's sites, in the structure's order.", "The formation energy is relative to ω-Ti (lower in r²SCAN than its usual form), ferromagnetic fcc Ni and tetragonal In.", "Our list of phases has no other structure of this formula, so none was compared."], "values": {"formation_energy_eV_per_atom": -0.361, "energy_above_hull_meV_per_atom": 26, "cohesive_energy_eV_per_atom": 4.8, "band_gap_eV": 0.0, "states_at_fermi_level_per_eV_per_atom": 0.78, "unenhanced_sommerfeld_coefficient_mJ_per_K2_per_mol_of_atoms": 1.83, "density_g_per_cm3": 6.73, "volume_Å3_per_atom": 14.53, "magnetic_order": "none", "dimensions_of_bonding": 3, "is_polar": false, "nearest_neighbours_Å": {"Ni–Ni": 2.5, "Ti–Ni": 2.5, "Ni–In": 2.8}, "neighbours": {"Ti1": "4 Ni at 2.66 Å and 10 Ti at 3.02 Å", "Ti2": "6 Ni (2 at 2.50, 2 at 2.54 and 2 at 2.58 Å), 2 In at 2.98 Å and 4 Ti at 3.02 Å", "Ni": "3 Ni (1 at 2.50 and 2 at 3.02 Å), 7 Ti at 2.50 to 2.66 Å and 1 In at 2.80 Å", "In": "4 Ni at 2.80 Å, 8 Ti at 2.98 Å and 2 In at 3.02 Å"}, "lowest_mixture_of_other_formulas": [{"formula": "TiNi", "space_group": "Cmcm", "share_of_atoms": 0.533, "formation_energy_eV_per_atom": -0.4, "structure_is_from": "the Materials Project"}, {"formula": "Ti2Ni2In", "space_group": "P4_2/mnm", "share_of_atoms": 0.333, "formation_energy_eV_per_atom": -0.444, "structure_is_from": "the Materials Project"}, {"formula": "Ti3In", "space_group": "I4/mmm", "share_of_atoms": 0.133, "formation_energy_eV_per_atom": -0.197, "structure_is_from": "the Materials Project"}], "energy_above_that_mixture_meV_per_atom": 26}, "structure": {"cell": {"a": 6.938, "c": 3.018}, "sites": [["Ti", "1a", 0, 0, 0], ["Ti", "4k", 0.1675, 0.337, 0.5], ["Ni", "4j", 0.1192, 0.6354, 0], ["In", "1c", 0.5, 0.5, 0]], "relaxed_in": "r²SCAN", "before_relaxation": {"source": "a calculated one, made by putting other elements into a structure from the Materials Project or the Crystallography Open Database and relaxing it with the learned potential PET-OMat", "space_group": "P4/m", "cell": {"a": 6.958, "c": 3.051}, "sites": [["Ti", "1a", 0, 0, 0], ["Ti", "4k", 0.1622, 0.329, 0.5], ["Ni", "4j", 0.1215, 0.6328, 0], ["In", "1c", 0.5, 0.5, 0]]}}, "notes_on_the_results": {"notes": ["No lower state came from starting with parallel or opposed spins."]}, "run_times": {"relaxation_and_ground_state": ["r²SCAN single point, 7 runs (10 atoms): from 10 s (224 k-points, light settings) to 24 s (550 k-points) on 4 vCPUs (AMD EPYC), summing to 1.9 min.", "r²SCAN single point, 4 runs (20 atoms, spin-polarised, light settings): from 13 s (108 k-points) to 21 s (112 k-points) on 16 vCPUs (AMD EPYC), summing to 64 s.", "r²SCAN relaxation (10 atoms, 252 k-points, 6 steps): 12 s on 16 vCPUs (AMD EPYC).", "r²SCAN single point with band energies (10 atoms, 288 k-points, bands at 215 k-points): 12 s on 16 vCPUs (AMD EPYC).", "Together these used 31 vCPU-minutes."]}}